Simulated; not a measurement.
{"formula": "Sr3Pt4Sn4", "space_group": "I-43m", "property": "plasma frequency and Fermi velocity", "method": {"name": "r²SCAN", "program": "The DFT code and BoltzTraP2 26.3.1", "known_error": "In our tests on 28 metals, its plasma frequencies missed the measured ones by 13% in the median and were mostly too high, most of all in the magnets Fe and FeSn, at 1.7 and 2.6 times the measured."}, "notes": ["BoltzTraP2 interpolated the bands from 511 irreducible k-points. The sums over the Fermi surface are at 300 K, without spin–orbit coupling. The plasma frequency is Drude's, unscreened. All electrons are taken to have one mean free path λ, which isn't calculated. Correlations that make electrons heavier are left out."], "structure": {"cell": {"a": 8.311}, "sites": [["Sr", "6b", 0, 0.5, 0.5], ["Pt", "8c", 0.1746, 0.1746, 0.1746], ["Sn", "8c", 0.3529, 0.3529, 0.3529]], "relaxed_in": "r²SCAN", "starting_structure": "a calculated one from the Open Quantum Materials Database"}, "values": {"plasma_frequency_eV": 3.31, "rms_fermi_velocity_1e5_m_per_s": 4.34, "resistivity_times_mean_free_path_1e-16_ohm_m2": 20.4}, "ground_state": {"method": "r²SCAN", "program": "dft", "energy_above_hull_meV_per_atom": 87, "magnetic_order": "none"}, "notes_on_the_results": {"notes": ["On their own k-mesh, these sums have 0.58 states per eV and atom at the Fermi level."]}, "run_times": {"this_property": ["r²SCAN single point with band energies, 2 runs (11 atoms, 6×6×6 k-mesh): 45 s (bands at 20 k-points) and 57 s (bands at 35 k-points) on 4 vCPUs (Intel Xeon).", "r²SCAN single point with band energies, 7 runs (11 atoms, 6×6×6 k-mesh): from 17 s (bands at 84 k-points) to 64 s (bands at 320 k-points) on 16 vCPUs (Intel Xeon), summing to 5.8 min.", "BoltzTraP2, band interpolation and Boltzmann transport, 5 runs (11 atoms, 4 bands): from 4 s (20 irreducible k-points) to 7 s (511 irreducible k-points) on 4 vCPUs (AMD EPYC), summing to 25 s.", "Together these used 1.7 vCPU-hours."]}}